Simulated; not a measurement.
{"formula": "PbBi6O4(PO4)4", "space_group": "P-1", "property": "Seebeck coefficient against doping and temperature", "of": {"carriers": "holes"}, "method": {"name": "Boltzmann equation at a constant relaxation time, on r²SCAN's bands with spin–orbit coupling", "program": "The DFT code and BoltzTraP2 26.3.1", "known_error": "In our only tests with gaps over 1 eV in r²SCAN, on three oxides and TiCoSb, whose gaps reach 2.2 eV, it fell short of all 14 measured coefficients, typically by a third. Our checks add no k-points between the lines that a note describes, so a value can occasionally be off by several times what they show, above all where many bands cross near an edge, as in a supercell."}, "notes": ["Each mass is that of one parabolic band with as many holes and the same conductivity or Seebeck coefficient.", "The values without an axis are for grains of all orientations side by side. In so low a symmetry the axes are the conductivity's principal ones, which are found anew at each doping and temperature.", "While one sign of carrier conducts, the coefficient depends on how the relaxation time changes with energy, and not on its length. The second set of values has scattering in proportion to the density of states, which in doped crystals missed measurements by more, nearly always falling short, and sometimes had the wrong sign.", "Doping only moves the Fermi level in the static crystal's bands, which is crude at 10²¹ per cm³. Phonon drag and polarons are left out, and whether the crystal can be so doped or so heated isn't calculated.", "The remaining notes are on the crystal's structure and ground state.", "With spin–orbit coupling a gap in r²SCAN is usually too narrow, so it needn't be nearer the real one than the gap without."], "caution": "Some of these results are doubtful; see the notes after them.", "values": {"net_doping_per_cm3": [1e+18, 1e+19, 1e+20, 1e+21], "seebeck_coefficient_microvolt_per_K": {"300 K": [667, 469, 274, 102], "600 K": [748, 549, 352, 160], "900 K": [791, 592, 394, 199]}, "seebeck_coefficient_with_scattering_by_density_of_states_microvolt_per_K": {"300 K": [608, 410, 216, 52], "600 K": [697, 499, 302, 115], "900 K": [748, 550, 352, 160]}, "seebeck_coefficient_by_axis_microvolt_per_K": {"best conducting": {"300 K": [675, 477, 283, 113], "600 K": [753, 554, 356, 163], "900 K": [791, 592, 394, 198]}, "second": {"300 K": [648, 450, 254, 74], "600 K": [720, 521, 323, 132], "900 K": [767, 569, 371, 187]}, "third": {"300 K": [696, 498, 302, 128], "600 K": [782, 583, 386, 193], "900 K": [819, 621, 422, 216]}}, "conductivity_over_relaxation_time_1e18_per_ohm_m_s": {"300 K": [0.0062, 0.062, 0.6, 4.6], "600 K": [0.004, 0.04, 0.39, 3.3], "900 K": [0.0029, 0.029, 0.28, 2.5]}, "conductivity_over_relaxation_time_by_axis_1e18_per_ohm_m_s": {"best conducting": {"300 K": [0.008, 0.08, 0.78, 6.5], "600 K": [0.0055, 0.055, 0.54, 4.7], "900 K": [0.004, 0.04, 0.39, 3.5]}, "second": {"300 K": [0.0076, 0.075, 0.72, 4.8], "600 K": [0.004, 0.04, 0.39, 3.0], "900 K": [0.0025, 0.025, 0.25, 2.1]}, "third": {"300 K": [0.003, 0.03, 0.29, 2.5], "600 K": [0.0025, 0.025, 0.24, 2.3], "900 K": [0.0021, 0.021, 0.2, 1.9]}}, "fermi_level_below_the_valence_band_top_eV": {"300 K": [-0.14, -0.08, -0.02, 0.07], "600 K": [-0.35, -0.23, -0.11, 0.03], "900 K": [-0.57, -0.39, -0.21, -0.02]}, "conductivity_mass_in_electron_masses": {"300 K": [4.6, 4.6, 4.7, 6.1], "600 K": [7.1, 7.1, 7.2, 8.5], "900 K": [9.9, 9.9, 10, 11]}, "seebeck_mass_in_electron_masses": {"300 K": [3.8, 3.8, 3.8, 3.7], "600 K": [3.6, 3.6, 3.6, 3.4], "900 K": [3.3, 3.3, 3.3, 3.2]}, "highest_power_factor_over_relaxation_time_1e10_W_per_m_K2_s": {"300 K": 5.9, "600 K": 8.7, "900 K": 10}, "doping_at_that_power_factor_per_cm3": {"300 K": 4e+20, "600 K": 7e+20, "900 K": 1e+21}, "seebeck_coefficient_at_that_power_factor_microvolt_per_K": {"300 K": 168, "600 K": 185, "900 K": 199}, "gap_of_these_bands_eV": 3.4}, "structure": {"cell": {"a": 6.999, "b": 7.636, "c": 9.217, "alpha": 107.31, "beta": 93.13, "gamma": 112}, "sites": [["Pb", "1a", 0, 0, 0], ["Bi", "2i", 0.1952, 0.6944, 0.6726], ["Bi", "2i", 0.3307, 0.124, 0.5088], ["Bi", "2i", 0.4378, 0.7904, 0.085], ["P", "2i", 0.0473, 0.2691, 0.7566], ["P", "2i", 0.3478, 0.4016, 0.259], ["O", "2i", 0.0458, 0.7874, 0.4157], ["O", "2i", 0.1258, 0.827, 0.1593], ["O", "2i", 0.1319, 0.2673, 0.2812], ["O", "2i", 0.1484, 0.5002, 0.8328], ["O", "2i", 0.2113, 0.178, 0.7589], ["O", "2i", 0.3266, 0.9043, 0.9], ["O", "2i", 0.3564, 0.332, 0.0857], ["O", "2i", 0.3778, 0.6232, 0.3164], ["O", "2i", 0.4437, 0.9697, 0.6339], ["O", "2i", 0.4805, 0.6219, 0.6455]], "relaxed_in": "r²SCAN", "starting_structure": "a measured one from the Crystallography Open Database"}, "ground_state": {"method": "r²SCAN", "program": "dft", "energy_above_hull_meV_per_atom": 0, "magnetic_order": "none"}, "notes_on_the_results": {"notes": ["The bands have a gap of 3.40 eV, against a gap of 3.94 eV without spin–orbit coupling.", "Within 0.3 eV of their top, the valence bands have maxima at the zone-boundary point k = (0.5, 0, −0.5) (one valley), at the zone-boundary point k = (0.5, 0, 0) (one valley, 0.13 eV lower), at a point near k = (−0.07, 0.23, 0.15) (2 valleys, 0.26 eV lower) and at a point near k = (0.35, 0.2, −0.25) (2 valleys, 0.27 eV lower). Here k is in the reciprocal axes of the conventional cell. Valleys with a barrier of under 15 meV between them count as one. Where two bands cross, the interpolation can make the crossing look like a valley.", "The sums count the calculated bands' states within 1.2 eV of the band edges, with BoltzTraP2's limit on the Fermi function's argument (fd._FD_XMAX) set to 60. For the second set, our script finds the mean squared velocity at each energy in bins of 0.005 meV, on up to eight randomly shifted k-meshes.", "BoltzTraP2 interpolated the bands from 1,275 k-points that symmetry leaves distinct, and misses further points near the edges by about 1 meV. The crystal's lattice planes lie up to 8.6 Å apart, so each k-point near a band edge was put on a line of 16 across the zone, at right angles to those planes. As a check, the sums were repeated with lines of half as many, and with a Fourier series that is smoother from one line to the next, each time with other random shifts. That changes the given tables of Seebeck coefficients and conductivities by 2% or less, with a coefficient's size taken as at least 86 μV/K and at most 500.", "The highest power factor is sought among the dopings of 10¹⁷ to 10²¹ per cm³ that give the coefficient the carriers' own sign, and leave the Fermi level within 0.5 eV of the gap. At 900 K it is still rising at one of those limits.", "The remaining notes are on the crystal's structure and ground state.", "Without spin–orbit coupling, a wide gap in r²SCAN of an oxide of Bi is typically within about 10% of the measured edge of absorption."]}, "run_times": {"this_property": ["r²SCAN+SOC single point with band energies, 3 runs (31 atoms, 24 k-points): from 64 s (bands at 51 k-points) to 2.5 min (bands at 100 k-points) on 16 vCPUs (Intel Xeon), summing to 5.3 min.", "r²SCAN+SOC single point with band energies, 7 runs (31 atoms, 24 k-points, bands at 153 k-points): 2.8 to 15 min each on 16 vCPUs (Intel Xeon), summing to 50 min.", "BoltzTraP2, band interpolation and Boltzmann transport, 3 runs (31 atoms, 21 bands): from 30 s (639 irreducible k-points) to 48 s (1,275 irreducible k-points) on 4 vCPUs (Intel Xeon), summing to 2.0 min.", "BoltzTraP2, band interpolation and search for valleys (31 atoms, 21 bands, 210 irreducible k-points): 2 s on 4 vCPUs (AMD EPYC).", "Together these used 15 vCPU-hours."]}}